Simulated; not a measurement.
{"formula": "NaPbCuS2", "space_group": "P2/c", "property": "effective masses", "method": {"name": "r²SCAN without spin–orbit coupling or phonons, as the bare bands' conductivity masses, averaged over each edge's carriers at 300 K", "program": "The DFT code and BoltzTraP2 26.3.1", "known_error": "Without spin–orbit coupling, masses in compounds of Tl, Pb, Bi, Po or At can be far off, and in our tests on two lead chalcogenides were about four times the measured ones or more."}, "notes": ["A carrier's mass is the harmonic mean over directions.", "The distance to the next band is the least at one k-point, among the states within 0.1 eV of the edge.", "Spin–orbit coupling on its heavy atoms can change the masses markedly.", "Coordinates of k are in the reciprocal axes of the conventional cell.", "The remaining notes are on the crystal's structure and ground state.", "r²SCAN puts Cu's and Ag's filled d levels too high, so such a compound's gap is typically 0.6 to 1.1 eV too narrow, and can close.", "With spin–orbit coupling a gap in r²SCAN is usually too narrow, so it needn't be nearer the real one than the gap without."], "structure": {"cell": {"a": 6.794, "b": 4.814, "c": 7.547, "beta": 102.49}, "sites": [["Na", "2e", 0, 0.483, 0.25], ["Pb", "2f", 0.5, 0.836, 0.25], ["Cu", "2a", 0, 0, 0], ["S", "4g", 0.2631, 0.2488, 0.0447]], "relaxed_in": "r²SCAN", "starting_structure": "a calculated one from the Alexandria database"}, "values": {"electron_mass_mₑ": 0.4, "electron_masses_by_direction_mₑ": {"along b": 0.28, "at 5° from the normal to the ab plane": 0.37, "at 5° from a": 0.81}, "electron_density_of_states_mass_mₑ": 0.43, "effective_density_of_conduction_states_at_300_K_per_cm3": 7e+18, "conduction_bottom_at": "Γ", "distance_to_the_next_conduction_band_eV": 0.6, "hole_mass_mₑ": 0.66, "hole_masses_by_direction_mₑ": {"at 4° from [10−1]": 0.49, "at 2° from [101]": 0.7, "along b": 0.95}, "hole_density_of_states_mass_mₑ": 0.67, "effective_density_of_valence_states_at_300_K_per_cm3": 1.4e+19, "valence_top_at": "zone-boundary point k = (0, 0.5, 0)", "distance_to_the_next_valence_band_eV": 0.63}, "ground_state": {"method": "r²SCAN", "program": "dft", "energy_above_hull_meV_per_atom": 64, "magnetic_order": "none"}, "run_times": {"this_property": ["r²SCAN single point with band energies, 2 runs (10 atoms, 36 k-points): 14 s (bands at 26 k-points) and 16 s (bands at 72 k-points) on 4 vCPUs (Intel Xeon).", "r²SCAN single point with band energies, 4 runs (10 atoms, 36 k-points): from 12 s (bands at 320 k-points) to 18 s (bands at 293 k-points) on 16 vCPUs (Intel Xeon), summing to 61 s.", "BoltzTraP2, band interpolation and Boltzmann transport (10 atoms, 3 bands, 615 irreducible k-points): 27 s on 4 vCPUs (AMD EPYC).", "Together these used 20 vCPU-minutes."]}}